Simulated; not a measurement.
{"material": "amorphous SiO₂/largely crystalline HfO₂ with an oxide layer of 75% Ac and 25% Ga", "family": "dipole layers between amorphous silica and largely crystalline hafnia", "design": {"dopant": "Ac", "codopant": "Ga", "share": 25}, "added_cations_1e14_per_cm2": {"Ac": 5.44, "Ga": 1.81}, "method": "Learned potentials made this structure. NEP89 quenched the two films, and PET-MAD relaxed them, and then, with every mass set to 25 u, melted the middle of the stack at 5000 K, held it at 3200 K for 4.5 ps, cooled it to 1400 K in 9 ps and then to 100 K, and relaxed it. r²SCAN at 500 eV (PAW, Γ point, dipole correction) then relaxed it for up to 12 steps, towards 0.12 eV/Å. Atoms tagged 0 stayed where the potentials put them, and those tagged 2 moved as one body. The undoped stacks' and crystalline oxides' values were calculated beforehand in the DFT code, with the same PAW files. A threshold shift is the vacuum step of a blank, which is the same stack with a layer of HfO₂, less this stack's.", "check_against_measurements": "This method missed its check: for six elements, differences between mean shifts were 0.32 V off, where 0.25 was allowed and predicting no change gives 0.44. That supports a large change's direction, and not its size. The other quantities are unchecked. No measured shift was compared for Ac. No measured shift was compared for Ga.", "limits": "There is no silicon channel, gate metal or fixed charge, and the layer was put at the interface by hand. The potentials have no explicit long-range electrostatics. PET-MAD's energies favour large dipoles more than r²SCAN's do, so it probably exaggerates differences between layers. The slab's free faces can set its gap. The melt's height is fixed by an assumed volume for each oxide, which the added thickness mostly repeats.", "note": "This is one small glass. Its step scatters from glass to glass by 0.6 to 1.2 V, depending on the layer, so only the mean of many is a prediction. A state's shares are as the DFT code divides it among the atoms, and another division would give other shares.", "zero_of_the_shifts": "The blank only adds HfO₂ to HfO₂, which should shift nothing, yet its vacuum step lies 0.26 ± 0.05 V from that of the stack with no layer, for an unknown cause. So the zero of these shifts is unsure by about that much, and those from the blank were mostly more negative than the measured ones.", "threshold_shift_of_all_cells_V": {"mean": -0.491, "standard_error": 0.072, "cells": 126, "mean_from_the_stack_with_no_layer": -0.238}, "r2SCAN": {"vacuum_step_hafnia_less_silica_eV": -2.066, "slab_gap_eV": 3.945, "highest_filled_state_shares": {"O": 0.94, "Si": 0.04, "Hf": 0.0, "Ac": 0.02, "Ga": 0.0}, "lowest_empty_state_shares": {"O": 0.39, "Si": 0.0, "Hf": 0.61, "Ac": 0.0, "Ga": 0.0}, "threshold_shift_V": 0.389, "largest_force_left_eV_per_angstrom": 0.145, "dopants": {"Ac": {"effective_coordination_number": 5.89, "oxygen_bond_angstrom": 2.556, "share_of_its_oxygens_on_Si": 0.54, "share_of_its_oxygens_on_Hf": 0.5}, "Ga": {"effective_coordination_number": 3.95, "oxygen_bond_angstrom": 1.864, "share_of_its_oxygens_on_Si": 0.57, "share_of_its_oxygens_on_Hf": 0.43}}, "Si_O_Si_bridges": 41, "oxygens_on_one_Si": 14, "O_O_bonds": 0}, "structure_from_the_learned_potentials": {"cell_angstrom": [10.5, 10.5, 30.0], "elements": "O O O O Si O O Si Si Si O O Si O O O O Si Si O O O O O Si Si O Si O O O O O Si Si Si O Si Si Si Si O O O O O O Si O O O O O O O O O O Si Si Si O O Si O O Si O O O Si O O O Hf O O Hf O O O Hf O O Hf O Hf Hf O O O O Hf Hf Hf O O O Hf Hf O O O O O O O Hf Hf Hf Hf O O Hf Hf O O O O Hf O O Hf Hf O Hf O Hf O O O Hf O O O O O O Hf O O O O O O O Ac Ac Ga O O Ac O O O Ac Ga O O Ac O Ac O O", "tags": "01001011111001110110111010011010100000000111001001101010000100000110111021211212122221222112111221122222221111111222111112112112121212122222121111111111111111111111", "positions_angstrom": [[6.782, 2.084, 7.602], [6.828, 8.01, 12.909], [2.41, 1.189, 8.4], [6.141, 0.869, 5.363], [0.788, 6.415, 12.355], [6.708, 7.78, 6.631], [1.425, 5.118, 17.069], [10.318, 0.821, 11.628], [10.226, 5.372, 9.873], [7.124, 8.835, 11.57], [2.314, 2.937, 11.893], [4.824, 8.987, 5.484], [7.979, 6.825, 7.049], [4.852, 2.084, 12.103], [6.579, 7.808, 10.339], [0.705, 6.397, 10.718], [10.348, 5.186, 8.284], [2.44, 0.302, 9.816], [8.155, 7.418, 9.922], [9.706, 1.882, 8.005], [1.264, 0.618, 10.887], [4.694, 4.202, 15.883], [8.727, 5.935, 10.307], [5.014, 4.557, 7.8], [5.238, 0.846, 11.123], [10.426, 5.354, 6.669], [1.465, 5.712, 6.217], [0.796, 3.478, 11.891], [2.214, 9.263, 9.377], [2.702, 5.34, 8.495], [0.113, 3.923, 10.489], [10.083, 3.88, 6.112], [10.398, 2.256, 12.4], [9.359, 0.531, 8.839], [7.016, 2.098, 5.99], [4.957, 0.007, 6.091], [5.346, 5.989, 5.541], [6.513, 0.741, 8.459], [1.21, 9.049, 8.123], [5.143, 7.518, 6.151], [9.977, 2.309, 6.458], [8.654, 8.648, 10.935], [4.898, 6.367, 14.535], [4.233, 1.399, 18.918], [9.336, 6.486, 6.174], [7.905, 10.429, 8.478], [3.838, 0.221, 10.624], [2.366, 6.455, 7.368], [0.948, 1.643, 6.124], [6.205, 10.173, 11.732], [6.071, 1.352, 9.864], [7.331, 5.355, 7.238], [2.23, 6.904, 12.87], [8.602, 1.874, 5.65], [4.011, 3.569, 10.069], [1.222, 7.476, 7.913], [6.362, 3.542, 5.589], [3.753, 7.246, 7.014], [2.174, 0.802, 6.804], [6.675, 0.237, 15.781], [5.979, 4.816, 6.519], [10.334, 9.829, 8.398], [5.356, 10.391, 7.688], [4.13, 4.898, 9.116], [1.809, 9.721, 6.775], [0.766, 4.784, 12.882], [3.874, 3.366, 11.678], [3.577, 0.885, 5.983], [9.282, 0.909, 10.394], [4.678, 6.058, 10.03], [5.832, 5.236, 15.293], [8.545, 7.534, 8.369], [7.626, 5.645, 22.811], [7.068, 4.458, 14.529], [2.374, 6.764, 23.108], [9.433, 7.384, 20.778], [9.064, 4.248, 20.117], [9.376, 1.513, 23.109], [9.401, 1.822, 20.96], [7.623, 8.172, 22.619], [7.935, 10.014, 15.04], [4.124, 4.181, 24.208], [4.116, 2.924, 22.624], [5.874, 8.137, 24.57], [2.373, 1.516, 23.109], [3.348, 4.061, 19.119], [5.876, 6.763, 23.102], [4.123, 9.43, 24.206], [2.376, 5.33, 24.637], [6.661, 1.87, 15.756], [0.358, 10.078, 19.731], [0.621, 8.171, 22.621], [7.491, 8.064, 20.34], [2.197, 0.519, 19.341], [4.253, 2.961, 20.443], [5.877, 5.329, 24.631], [0.622, 2.922, 22.626], [5.88, 6.996, 21.032], [6.146, 0.463, 19.23], [5.875, 1.513, 23.107], [9.375, 2.886, 24.579], [2.372, 8.138, 24.577], [5.874, 0.077, 24.634], [2.375, 0.079, 24.635], [4.124, 0.398, 22.815], [7.624, 2.921, 22.623], [2.705, 7.632, 16.023], [9.315, 0.773, 19.143], [7.504, 3.172, 20.571], [0.395, 3.315, 20.54], [4.146, 7.912, 20.493], [6.562, 10.28, 17.36], [2.362, 10.337, 17.489], [0.624, 9.426, 24.206], [7.625, 9.426, 24.204], [9.375, 0.076, 24.636], [2.309, 1.991, 20.884], [3.93, 7.014, 18.694], [7.607, 7.301, 18.611], [0.111, 2.468, 16.645], [7.922, 10.006, 19.892], [7.625, 0.396, 22.817], [1.173, 8.696, 16.628], [2.338, 5.705, 18.691], [9.373, 8.134, 24.574], [0.801, 8.22, 20.476], [2.371, 6.918, 20.955], [7.626, 4.179, 24.204], [0.868, 5.069, 19.856], [9.373, 5.328, 24.633], [2.721, 9.448, 20.398], [0.625, 4.178, 24.21], [1.053, 7.575, 18.599], [5.873, 2.889, 24.575], [1.867, 2.656, 15.736], [0.625, 0.395, 22.816], [0.626, 5.643, 22.817], [2.373, 2.888, 24.581], [9.376, 6.762, 23.104], [4.116, 8.173, 22.621], [0.565, 9.923, 15.241], [4.123, 5.647, 22.816], [5.843, 4.145, 20.379], [10.045, 7.521, 16.37], [0.597, 2.204, 18.818], [6.665, 6.257, 16.283], [9.433, 5.904, 18.146], [8.435, 7.462, 14.63], [7.976, 3.123, 15.4], [9.768, 10.326, 12.756], [5.885, 1.584, 20.973], [3.971, 1.835, 16.275], [5.489, 9.135, 19.608], [9.713, 0.772, 17.234], [9.133, 3.864, 16.704], [2.522, 5.319, 14.9], [9.644, 0.271, 14.52], [7.576, 1.96, 18.934], [4.142, 4.626, 12.619], [5.032, 8.025, 16.816], [10.07, 7.041, 13.142], [4.519, 6.962, 12.058], [9.461, 2.074, 14.932], [5.178, 10.278, 15.322]]}, "structure_after_r2SCAN": {"cell_angstrom": [10.5, 10.5, 30.0], "elements": "O O O O Si O O Si Si Si O O Si O O O O Si Si O O O O O Si Si O Si O O O O O Si Si Si O Si Si Si Si O O O O O O Si O O O O O O O O O O Si Si Si O O Si O O Si O O O Si O O O Hf O O Hf O O O Hf O O Hf O Hf Hf O O O O Hf Hf Hf O O O Hf Hf O O O O O O O Hf Hf Hf Hf O O Hf Hf O O O O Hf O O Hf Hf O Hf O Hf O O O Hf O O O O O O Hf O O O O O O O Ac Ac Ga O O Ac O O O Ac Ga O O Ac O Ac O O", "tags": "01001011111001110110111010011010100000000111001001101010000100000110111021211212122221222112111221122222221111111222111112112112121212122222121111111111111111111111", "positions_angstrom": [[6.782, 2.084, 7.602], [7.132, 8.107, 12.976], [2.41, 1.189, 8.4], [6.141, 0.869, 5.363], [1.089, 6.449, 12.329], [6.708, 7.78, 6.631], [1.55, 4.851, 17.125], [10.39, 0.881, 11.645], [10.438, 5.415, 9.877], [7.298, 8.86, 11.585], [2.437, 2.917, 11.962], [4.824, 8.987, 5.484], [7.979, 6.825, 7.049], [4.931, 2.02, 12.106], [6.744, 7.71, 10.454], [0.98, 6.407, 10.684], [10.348, 5.186, 8.284], [2.466, 0.306, 9.814], [8.306, 7.431, 9.946], [9.706, 1.882, 8.005], [1.334, 0.664, 10.902], [5.091, 4.071, 15.941], [8.97, 6.011, 10.371], [5.014, 4.557, 7.8], [5.289, 0.799, 11.107], [10.426, 5.354, 6.669], [1.465, 5.712, 6.217], [0.94, 3.516, 11.894], [2.208, 9.276, 9.37], [2.702, 5.34, 8.495], [0.346, 3.964, 10.457], [10.083, 3.88, 6.112], [10.452, 2.351, 12.351], [9.359, 0.531, 8.839], [7.016, 2.098, 5.99], [4.957, 0.007, 6.091], [5.346, 5.989, 5.541], [6.513, 0.741, 8.459], [1.21, 9.049, 8.123], [5.143, 7.518, 6.151], [9.977, 2.309, 6.458], [8.782, 8.749, 10.853], [5.305, 6.295, 14.671], [4.533, 1.587, 18.95], [9.336, 6.486, 6.174], [7.905, 10.429, 8.478], [3.887, 0.218, 10.577], [2.366, 6.455, 7.368], [0.948, 1.643, 6.124], [6.251, 10.107, 11.678], [6.116, 1.358, 9.869], [7.331, 5.355, 7.238], [2.538, 6.862, 12.894], [8.602, 1.874, 5.65], [4.055, 3.567, 10.081], [1.222, 7.476, 7.913], [6.362, 3.542, 5.589], [3.753, 7.246, 7.014], [2.174, 0.802, 6.804], [7.09, 0.183, 15.781], [5.979, 4.816, 6.519], [10.334, 9.829, 8.398], [5.356, 10.391, 7.688], [4.13, 4.898, 9.116], [1.809, 9.721, 6.775], [0.964, 4.83, 12.876], [3.989, 3.326, 11.692], [3.577, 0.885, 5.983], [9.344, 0.91, 10.404], [4.678, 6.07, 10.018], [6.23, 5.129, 15.395], [8.545, 7.534, 8.369], [7.942, 5.885, 22.856], [7.435, 4.432, 14.516], [2.69, 7.004, 23.153], [9.704, 7.566, 20.838], [9.379, 4.39, 20.127], [9.692, 1.752, 23.154], [9.748, 2.025, 21.006], [7.939, 8.411, 22.664], [8.438, 9.953, 15.251], [4.44, 4.42, 24.253], [4.432, 3.164, 22.67], [6.19, 8.376, 24.616], [2.689, 1.755, 23.154], [3.521, 4.3, 19.332], [6.192, 7.002, 23.148], [4.439, 9.669, 24.251], [2.692, 5.57, 24.682], [7.067, 1.8, 15.582], [0.665, 10.228, 19.781], [0.937, 8.41, 22.666], [7.773, 8.288, 20.385], [2.522, 0.647, 19.348], [4.545, 3.132, 20.455], [6.193, 5.568, 24.676], [0.938, 3.161, 22.672], [6.194, 7.176, 21.099], [6.464, 0.638, 19.268], [6.191, 1.753, 23.152], [9.691, 3.125, 24.624], [2.688, 8.377, 24.622], [6.19, 0.317, 24.679], [2.691, 0.319, 24.68], [4.44, 0.638, 22.86], [7.94, 3.161, 22.668], [2.994, 7.342, 16.34], [9.674, 0.97, 19.16], [7.816, 3.323, 20.591], [0.755, 3.527, 20.552], [4.436, 8.044, 20.526], [6.788, 10.464, 17.41], [2.746, 10.341, 17.552], [0.94, 9.666, 24.251], [7.941, 9.665, 24.249], [9.691, 0.315, 24.681], [2.646, 2.119, 20.968], [4.233, 7.075, 18.802], [7.773, 7.576, 18.627], [0.569, 2.776, 16.723], [8.26, 10.196, 19.888], [7.941, 0.636, 22.862], [1.524, 8.649, 16.669], [2.539, 5.841, 18.559], [9.689, 8.374, 24.619], [1.09, 8.365, 20.5], [2.652, 7.116, 21.06], [7.942, 4.419, 24.249], [1.128, 5.306, 19.838], [9.689, 5.568, 24.678], [3.013, 9.582, 20.416], [0.941, 4.417, 24.255], [1.317, 7.684, 18.633], [6.189, 3.128, 24.62], [2.291, 2.683, 15.72], [0.941, 0.634, 22.861], [0.942, 5.883, 22.862], [2.689, 3.128, 24.626], [9.692, 7.002, 23.149], [4.432, 8.413, 22.666], [1.007, 9.871, 15.241], [4.439, 5.887, 22.861], [6.162, 4.287, 20.333], [10.404, 7.513, 16.374], [0.997, 2.37, 18.892], [7.073, 6.07, 16.46], [9.551, 6.007, 18.148], [8.784, 7.416, 14.583], [8.386, 3.094, 15.368], [9.938, 10.422, 12.842], [6.22, 1.769, 21.03], [4.358, 1.653, 16.165], [5.801, 9.353, 19.797], [10.178, 0.995, 17.296], [9.396, 3.962, 16.706], [2.923, 5.171, 14.879], [10.081, 0.313, 14.644], [7.905, 2.12, 18.962], [4.346, 4.531, 12.679], [5.522, 7.931, 16.94], [10.382, 7.183, 13.026], [4.862, 6.873, 12.137], [9.957, 2.146, 14.989], [5.669, 10.072, 15.27]]}, "run_times": ["melt and quench of 2 cells with the learned potential PET-MAD, 64 runs (164 atoms): 3,773 to 7,438 s each on 4 vCPUs (AMD EPYC).", "r²SCAN relaxation, 128 runs (164 atoms): 340 to 8,489 s each on 16 vCPUs (AMD EPYC, Intel Xeon).", "HSE06 single point, 4 runs (164 atoms): 819 to 1,460 s each on 16 vCPUs (AMD EPYC)."]}